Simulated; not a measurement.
{"formula": "SrTiSi2O7", "space_group": "Cmcm", "property": "band gap", "method": {"name": "HSE06, without phonons or spin–orbit coupling, but for the values that name the coupling", "program": "dft", "known_error": "In our tests on 35 oxides of early transition metals to which it gave over 4 eV, HSE06's gap was always wider than the measured one, mostly an edge of absorption, by 1.0 eV on average."}, "notes": ["HSE06's band edges were sought on its k-mesh, at points where the ground state's bands lie at or near their edges, and where its own levels pointed to a narrower gap. So a place that symmetry doesn't fix is usually taken from those bands, and is only rough.", "Coordinates of k are in the reciprocal axes of the conventional cell."], "values": {"band_gap_eV": 5.75, "gap_type": "indirect", "valence_top_at": "near k = (0, 0.16, 0.47)", "conduction_bottom_at": "zone-boundary point k = (0, 1, 0)", "least_direct_gap_eV": 5.82, "least_direct_gap_at": "near k = (0, 0.33, 0.45)", "band_gap_with_spin_orbit_eV": 5.75}, "structure": {"cell": {"a": 5.352, "b": 14.46, "c": 7.083}, "sites": [["Sr", "4c", 0, 0.3011, 0.25], ["Ti", "4c", 0, 0.6085, 0.25], ["Si", "8f", 0, 0.1092, 0.5251], ["O", "4a", 0, 0, 0], ["O", "4c", 0, 0.4934, 0.25], ["O", "4c", 0, 0.8606, 0.25], ["O", "16h", 0.25, 0.154, 0.0622]], "relaxed_in": "r²SCAN", "starting_structure": "a calculated one from the Materials Project"}, "ground_state": {"method": "r²SCAN", "program": "dft", "energy_above_hull_meV_per_atom": 13, "band_gap_eV": 4.25, "magnetic_order": "none"}, "notes_on_the_results": {"notes": ["Spin–orbit coupling doesn't change the gap in r²SCAN on this structure, and so is taken not to change HSE06's."]}, "run_times": {"this_property": ["HSE06 single point with band energies (22 atoms, 36 k-points, bands at 2 k-points): 40 s on 16 vCPUs (AMD EPYC).", "r²SCAN+SOC single point with band energies (22 atoms, 48 k-points, with a search for the band edges): 2.7 min on 16 vCPUs (AMD EPYC).", "Together these used 54 vCPU-minutes.", "Of these, the runs added for a study of the band edges with spin–orbit coupling used 44 vCPU-minutes."]}}